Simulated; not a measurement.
{"formula": "Zr3Bi", "space_group": "P2_1/m", "property": "relaxed structure and formation energy", "method": {"name": "r²SCAN", "program": "dft", "known_error": "On compounds other than oxides and halides in our tests, it missed measured formation enthalpies by 0.06 eV per atom and volumes by 1.6% on average. Its competing phases and elements may have used any of our builds. Put on one zero, their energies agreed within 0.13 meV per atom in nine of ten, but about one magnetic run in fifty ended in another state."}, "notes": ["A learned potential took the relaxation's first steps, and DFT finished it. No distortion of lower symmetry was looked for, except any that an order of spins or orbitals brings, so the crystal may be unstable against one.", "The values with spin–orbit coupling rest on a further run, with no atom moved. All the others leave it out. In our tests on four compounds of Pb, formation energies lay 0.12 eV per atom below measured enthalpies on average without the coupling, and 0.03 below with it.", "The hull is built from a list of measured and predicted phases of these elements, in the same method. Most of those were relaxed by a learned potential and then loosely by DFT, which in a few left the potential's cell as it was.", "In our tests the cohesive energies of 22 transition metals missed by 0.4 eV per atom on average, and a compound carries its elements' errors in proportion.", "Without spin–orbit coupling, which lowers free atoms of Tl, Pb, Bi and Po, the cohesive energy is too high.", "The states at the Fermi level are averaged over about 0.1 eV.", "A label such as Zr1 counts that element's sites, in the structure's order.", "The formation energy is relative to ω-Zr (lower in r²SCAN than its usual form) and rhombohedral Bi."], "structure": {"cell": {"a": 6.698, "b": 3.944, "c": 7.765, "beta": 109.84}, "sites": [["Zr", "2e", 0.0621, 0.25, 0.3762], ["Zr", "2e", 0.2995, 0.25, 0.8907], ["Zr", "2e", 0.5967, 0.25, 0.384], ["Bi", "2e", 0.7511, 0.25, 0.8295]], "relaxed_in": "r²SCAN", "before_relaxation": {"source": "a calculated one from the Alexandria database", "space_group": "P2_1/m", "cell": {"a": 6.709, "b": 3.971, "c": 7.753, "beta": 110.95}, "sites": [["Zr", "2e", 0.0587, 0.25, 0.3745], ["Zr", "2e", 0.2997, 0.25, 0.883], ["Zr", "2e", 0.5942, 0.25, 0.3851], ["Bi", "2e", 0.759, 0.25, 0.838]]}}, "values": {"formation_energy_eV_per_atom": -0.268, "energy_above_hull_meV_per_atom": 55, "cohesive_energy_eV_per_atom": 5.11, "band_gap_eV": 0.0, "states_at_fermi_level_per_eV_per_atom": 0.83, "unenhanced_sommerfeld_coefficient_mJ_per_K2_per_mol_of_atoms": 1.96, "density_g_per_cm3": 8.31, "volume_Å3_per_atom": 24.12, "magnetic_order": "none", "formation_energy_with_spin_orbit_eV_per_atom": -0.247, "band_gap_with_spin_orbit_eV": 0.0, "states_at_fermi_level_with_spin_orbit_per_eV_per_atom": 0.83, "dimensions_of_bonding": 3, "is_polar": false, "nearest_neighbours_Å": {"Zr–Bi": 3.04}, "neighbours": {"Zr1": "2 Bi at 3.06 Å and 9 Zr at 3.06 to 3.77 Å", "Zr2": "4 Bi (2 at 3.04, 1 at 3.22 and 1 at 3.54 Å) and 8 Zr at 3.15 to 3.77 Å", "Zr3": "3 Bi (2 at 3.07 and 1 at 3.26 Å) and 9 Zr at 3.11 to 3.67 Å", "Bi": "9 Zr at 3.04 to 3.54 Å"}, "shortest_distances_of_other_pairs_Å": {"Bi–Bi": 3.94}, "lowest_mixture_of_other_formulas": [{"formula": "Zr2Bi", "space_group": "I4/mmm", "share_of_atoms": 0.75, "formation_energy_eV_per_atom": -0.416, "structure_is_by_analogy": true}, {"formula": "Zr", "share_of_atoms": 0.25}], "energy_above_that_mixture_meV_per_atom": 44}, "measured": ["Measured on Zr3Bi (phase not stated): band gap 0 eV (a metal, no gap).", "Measured on Zr3Bi (A15, Pm-3n): band gap 0 eV (a metal, no gap)."], "notes_on_the_results": {"notes": ["The crystal lies 55 meV per atom above another structure of this formula, one from the Materials Project in space group I-4. That structure has a formation energy of −0.324 eV per atom and 24.2 Å³ per atom, and is listed with 16 atoms in its primitive cell. On its own mesh of k-points, that structure's gap is zero in r²SCAN.", "No lower state came from starting with parallel or opposed spins."]}, "run_times": {"relaxation_and_ground_state": ["The learned potential PET-MAD, first guess at the structure, which DFT may not use (8 atoms): 10 s on 4 vCPUs (Intel Xeon).", "r²SCAN single point, 15 runs (8 atoms): from 19 s (192 k-points, light settings) to 84 s (180 k-points, spin-polarised, light settings) on 4 vCPUs (Intel Xeon), summing to 12 min.", "r²SCAN single point, 5 runs: from 9 s (8 atoms, 480 k-points) to 51 s (16 atoms, 100 k-points, spin-polarised, light settings) on 16 vCPUs, summing to 2.5 min.", "r²SCAN relaxation (8 atoms, 200 k-points, 7 steps): 17 s on 16 vCPUs (Intel Xeon).", "r²SCAN single point with band energies (8 atoms, 240 k-points, bands at 338 k-points): 9 s on 16 vCPUs (AMD EPYC).", "r²SCAN single point with density of states (8 atoms, 96 k-points, 768-point k-mesh for the density of states): 10 s on 16 vCPUs (AMD EPYC).", "r²SCAN+SOC single point with density of states (8 atoms, 96 k-points, 768-point k-mesh for the density of states): 33 s on 16 vCPUs (AMD EPYC).", "Together these used 1.8 vCPU-hours."]}}